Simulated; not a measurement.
{"formula": "TeSeO", "space_group": "P2_1/m", "property": "spin–orbit splittings at the band edges", "method": {"name": "r²SCAN with spin–orbit coupling", "program": "dft", "known_error": "In our tests on 11 semiconductors with no atom heavier than tellurium, r²SCAN's split-off energies were typically 5% under the measured ones (in Carrier and Wei, arXiv:cond-mat/0403409), while its gaps are usually too narrow, and its spin splittings have had only one test against measurement (Sakano et al., arXiv:1205.3005)."}, "notes": ["The bands, and so the gap, were made self-consistent with spin–orbit coupling, with no atom moved.", "The crystal has an inversion, which with time reversal keeps every level twofold, so no band's spins are split.", "Coordinates of k are in the reciprocal axes of the conventional cell.", "The remaining notes are on the crystal's structure and ground state.", "The gap in r²SCAN+rVV10 is typically 20 to 30% too narrow, by our tests."], "structure": {"cell": {"a": 4.264, "b": 3.704, "c": 7.868, "beta": 96.28}, "sites": [["Te", "2e", 0.0633, 0.25, 0.3232], ["Se", "2e", 0.2778, 0.25, 0.8499], ["O", "2e", 0.7828, 0.25, 0.4998]], "relaxed_in": "r²SCAN+rVV10", "starting_structure": "a calculated one from the Alexandria database"}, "values": {"r²SCAN_gap_without_the_coupling_eV": 1.53, "r²SCAN_gap_with_the_coupling_eV": 1.44, "valence_top_at": "near k = (0.37, 0, −0.04)", "conduction_bottom_at": "near k = (0.29, 0, 0.26)", "valence_spin_splitting_meV": 0, "valence_spin_splitting_coefficient_α_eV_Å": 0, "conduction_spin_splitting_meV": 0, "conduction_spin_splitting_coefficient_α_eV_Å": 0}, "ground_state": {"method": "r²SCAN+rVV10", "program": "dft", "energy_above_hull_meV_per_atom": 82, "magnetic_order": "none"}, "notes_on_the_results": {"notes": ["Without the coupling, neither edge is a threefold level that lies clear of the other bands, so no split-off energy is given."]}, "run_times": {"this_property": ["r²SCAN single point, 2 runs (6 atoms): 6 s (72 k-points) and 9 s (320 k-points) on 4 vCPUs (AMD EPYC).", "r²SCAN single point with band energies, 5 runs (6 atoms, 72 k-points): from 6 s (bands at 40 k-points) to 17 s (bands at 155 k-points) on 4 vCPUs (AMD EPYC), summing to 44 s.", "r²SCAN+SOC single point with band energies (6 atoms, 72 k-points, with a search for the band edges over many further k-points): 7 s on 16 vCPUs (AMD EPYC).", "Together these used 5.8 vCPU-minutes."]}}